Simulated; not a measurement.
{"series": "Guests put into the same voids of amorphous Ir₄₅Ta₅₅, in which only the guest changes", "guest": "Zr", "host": "amorphous Ir₄₅Ta₅₅", "what": "One extra Zr atom, put in turn into each cell's roomiest void and the roomiest that lies 4.5 Å or more from that, and the lowest way that was found out of the place in which it comes to rest. That can be the site of a host atom, which it has pushed away. These are single hops, often uphill or with neighbours moving too, and not a path across the film.", "method": "Plane-wave PAW DFT in our DFT code, in neutral cells at the host's own lattice, with a Gaussian smearing of 0.1 eV and no vibrational terms. r²SCAN relaxed the atoms to about 0.025 eV/Å, and ran climbing-image elastic bands to 0.06, at the one k-point (¼, ¼, ¼) and without the program's default test that a top has only one unstable direction. Its energies are single points with a search for lower electronic states, on a shifted 2×2×2 mesh, with a smooth cutoff centred on 570 eV, and are extrapolated to no smearing. PBEsol and RPBE have the same structures, scaled to the host's volume in that functional, with no relaxation or search of their own, so a very low barrier can come out negative. They start from r²SCAN's state, or for a foreign guest from V to Ni afresh, with a moment on it.", "search": "The learned potential PET-MAD-S 1.6 let the guest fall, up to six times, to any lower state that it found within 2 Å or behind a barrier under 0.3 eV. It then pulled it in up to 16 directions until it rested in a well 2 Å or more away, and relaxed up to six of those paths. r²SCAN ran up to four of the lowest. From r²SCAN's start, another learned potential then made bands to up to 32 points around the guest, and r²SCAN ran up to three of the lowest. Where r²SCAN met a lower start, both searches proposed again from there, for up to six rounds in all. r²SCAN's lowest band from the last start that moves the guest 1.8 Å or more is given, with any that ends in a well preferred.", "definitions": "The solution energy is the cell's with the guest, less the host's and that of an atom of the guest's element. Where the host relaxed to a lower state once the guest was taken out, that state is the reference (host_settled_by_eV). The barrier is the path's top over its start, and the top over the element is the sum of those two. Any settling of the glass along the path counts in its top and end. An element's reference is its crystal, relaxed in each functional: hexagonal close-packed Zr. A rate is (kT/h) exp(−barrier/kT), with that prefactor assumed, for a guest that is already at the start. It ignores the hop back, and so is no rate of diffusion. Neighbours lie within 0.45 Å of the sum of the two covalent radii. Charges and volumes are Bader's, and are null where the program warned of unstable basins at or beside the guest, and for Be, whose charges proved erratic. Moments are Hirshfeld's, and in a host that is otherwise no magnet a small one on the cell alone may be an artefact. atoms_near lists those within 3.6 Å of the guest, by their x, y and z from it in Å. band is at the one k-point, and gives each image's distance of the guest from its start in Å, and its energy in eV. Of the other bands, an unfinished one was usually stopped as too high, so its top is no saddle, and one to no well ends under 0.05 eV below its top. band's_warnings are the program's own codes. estimated_change_at_a_relaxed_volume_eV comes from the pressures and the bulk modulus, and isn't included in any value.", "lab_check": "This missed its check. In 16 scored cases in glasses of metals alone, the main method's mean barrier was on average 48% from the measured activation energy of diffusion (Hahn et al., 1987; Dörner and Mehrer, 1991; Sharma et al., 1994; Faupel et al., 2003; Rigoni et al., 2024), and too low in all, where our mark was 20%. So these single hops' barriers and rates shouldn't be taken for those of long-range diffusion. Changes between guests in one glass were off by a mean of 0.18 eV, or 65% of their measured size, and 8 of the 8 over 0.3 eV had the right sign. Ag's mean barrier in CuZr was 32% over a doubtful measurement that we had set aside beforehand. No solution energy was checked.", "known_errors": "Sites differ, so in nitrides and carbides a case's mean solution energy has a standard error of about 0.24 eV (34% of its typical size), and its mean barrier one of 0.23 eV (18%). In other hosts those are 0.16 eV (26%) and 0.18 eV (16%). A missed path leaves a barrier too high, and a missed site leaves a solution energy too high and usually its barrier too low. A settling of the glass that no run exposed counts as binding, and leaves a solution energy too low. The later rounds of the search lowered the first round's top by over 0.1 eV in 161 of 791 voids. In 5% of hops the motion across the top is chiefly the host's, so the barrier of the guest's own step may differ. In 15 cases, a search twice as hard from another seed moved 90 solution energies by a mean of 0.24 eV (31% of their mean size): 22 down and 14 up by over 0.1 eV, and at worst by 2.0. It moved 88 barriers by a mean of 0.29 eV (22% of their mean size): 22 down and 24 up by over 0.1 eV, and at worst by 2.5. It moved those 15 cases' mean barriers by a mean of 0.16 eV (12% of their mean size). Going from the one k-point to the mesh moved 1309 barriers of voids and vacancies by a mean of 0.05 eV (5% of their mean size), and a 3×3×3 mesh then moved 16 voids' barriers by a mean of 0.02 eV (1% of their mean size). VASP's r²SCAN, on the same structures, differed from 23 barriers by a mean of 0.005 eV (0.5% of their mean size). The test of a top's order left 13 voids' barriers unchanged, 12 of them in metallic glasses. Three more, in trial cells of nitrides, gave no comparison, as the repeat found a lower start. No larger cell was tried.", "the_host": {"cells": "3 periodic cells with no surface, chosen from four or five for a low energy and no strong Bragg peak, though so small a cell can be partly ordered or demixed. Learned potentials quenched them from the melt (NEP89, under 1 GPa, at about 40 and 100 K/ps; PET-MAD-S 1.6 at about 70 K/ps). The learned PET-MAD-S 1.6 annealed each briefly and kept whichever of 630 or more local disturbances, swaps of unlike atoms among them, lowered it, and r²SCAN relaxed it to about zero stress. Such a glass can still settle further, and a deposited film can be more porous, less pure or crystalline.", "atoms_in_a_cell": {"Ir": 45, "Ta": 55}, "in_r²SCAN_without_spin": {"density_g_cm3": 18.39, "one_cell's_rough_bulk_modulus_GPa": 260, "states_at_the_Fermi_level_per_eV_and_atom": 0.63, "mean_Bader_charges_e": {"Ir": -1.43, "Ta": 1.17}}}, "over_the_voids": {"solution_energy_eV": {"count": 6, "mean": {"PBEsol": 0.16, "RPBE": 0.35}, "r²SCAN's_range": [1.4], "r²SCAN's_standard_error": 0.29, "methods'_agreement_beyond_0.05_eV": {"on_each_member's_sign": {"agree": 5, "disagree": 1}, "on_each_pair's_order": {"agree": 15, "disagree": 0}}}, "barrier_eV": {"count": 6, "mean": {"r²SCAN": 1.54, "PBEsol": 1.46, "RPBE": 1.43}, "r²SCAN's_range": [0.74, 2.41], "r²SCAN's_standard_error": 0.25, "methods'_agreement_beyond_0.05_eV": {"on_each_member's_sign": {"agree": 6, "disagree": 0}, "on_each_pair's_order": {"agree": 14, "disagree": 0, "too_close_to_tell": 1}}}, "top_over_the_element_eV": {"count": 6, "mean": {"r²SCAN": 1.94, "PBEsol": 1.61, "RPBE": 1.79}, "r²SCAN's_range": [0.51], "r²SCAN's_standard_error": 0.41, "methods'_agreement_beyond_0.05_eV": {"on_each_member's_sign": {"agree": 6, "disagree": 0}, "on_each_pair's_order": {"agree": 14, "disagree": 0, "too_close_to_tell": 1}}}}, "voids": [{"cell": 1, "barrier_eV": {"PBEsol": 1.56, "RPBE": 1.6}, "end_over_start_eV": {"PBEsol": -0.68, "RPBE": -0.57}, "log10_of_the_hop's_rate_per_s": {"100 °C": {"r²SCAN": -11.0, "PBEsol": -8.2, "RPBE": -8.7, "spread": 2.8}, "400 °C": {"r²SCAN": -0.1, "PBEsol": 1.4, "RPBE": 1.2, "spread": 1.5}}, "in_r²SCAN": {"start's_distance_from_the_void_Å": 1.1, "at_the_start": {"neighbours": {"Ir": {"count": 4, "shortest_Å": 2.59, "mean_Å": 3.04}, "Ta": {"count": 10, "shortest_Å": 2.65, "mean_Å": 3.09}}, "charge_e": 1.19, "volume_Å³": 14.1, "moment_μB": 0.0, "atoms_near": "Ir -0.67 1.78 -1.76; Ta -0.28 0.42 2.60; Ta -0.63 -1.65 -2.19; Ta 2.78 0.86 0.60; Ta 0.52 -2.98 0.14; Ta -2.26 -2.03 0.23; Ir 1.99 -1.41 1.85; Ta 1.69 0.27 -2.59; Ir 2.48 -1.61 -0.96; Ta -1.24 2.85 0.74; Ta -3.17 0.77 0.75; Ir -0.60 -2.27 2.44; Ta -2.74 0.04 -2.00; Ta 1.44 3.03 -0.54"}, "host_atoms_displaced_over_1_Å_at_the_start": {"Ir": 1}, "rise_in_the_cell's_pressure_on_insertion_GPa": 2.88, "estimated_change_at_a_relaxed_volume_eV": {"solution_energy": -0.17, "barrier": -0.02}, "at_the_top": {"neighbours": {"Ir": {"count": 3, "shortest_Å": 2.58, "mean_Å": 2.77}, "Ta": {"count": 9, "shortest_Å": 2.71, "mean_Å": 3.2}}, "charge_e": 1.25, "volume_Å³": 14.8, "moment_μB": 0.0}, "moving_most_across_the_top": "Ta, 3.3 Å from the guest", "at_the_end": {"neighbours": {"Ir": {"count": 6, "shortest_Å": 2.86, "mean_Å": 3.02}, "Ta": {"count": 9, "shortest_Å": 2.8, "mean_Å": 3.2}}, "charge_e": 1.42, "volume_Å³": 13.7, "moment_μB": 0.0}, "jump_Å": 2.44, "neighbours_left_behind": 7, "other_atoms_that_moved_over_1_Å": ["Ta 2.5", "Ir 1.6"], "band": [[0.0, 0.0], [0.1, 0.2], [0.3, 0.88], [0.6, 1.33], [0.8, 1.64], [0.9, 1.52], [1.4, 1.32], [1.9, 0.64], [2.2, 0.05], [2.4, -0.21], [2.4, -0.56]], "other_bands'_tops_eV": ["3.42 (unfinished)"], "moved_with_spin": false, "rise_in_the_cell's_pressure_from_start_to_top_GPa": 0.16}}, {"cell": 1, "solution_energy_eV": {"r²SCAN": 1.4, "PBEsol": 1.04, "RPBE": 1.31}, "barrier_eV": {"r²SCAN": 1.15, "PBEsol": 1.12, "RPBE": 1.05}, "top_over_the_element_eV": {"r²SCAN": 2.55, "PBEsol": 2.16, "RPBE": 2.37}, "end_over_start_eV": {"r²SCAN": -0.75, "PBEsol": -0.46, "RPBE": -0.63}, "log10_of_the_hop's_rate_per_s": {"100 °C": {"r²SCAN": -2.7, "PBEsol": -2.3, "RPBE": -1.4, "spread": 1.3}, "400 °C": {"r²SCAN": 4.5, "PBEsol": 4.7, "RPBE": 5.3, "spread": 0.8}}, "in_r²SCAN": {"start's_distance_from_the_void_Å": 0.9, "at_the_start": {"neighbours": {"Ir": {"count": 5, "shortest_Å": 2.7, "mean_Å": 2.83}, "Ta": {"count": 8, "shortest_Å": 2.57, "mean_Å": 3.02}}, "charge_e": 1.04, "volume_Å³": 13.0, "moment_μB": 0.0}, "host_atoms_displaced_over_1_Å_at_the_start": {}, "rise_in_the_cell's_pressure_on_insertion_GPa": 2.48, "estimated_change_at_a_relaxed_volume_eV": {"solution_energy": -0.13, "barrier": -0.04}, "at_the_top": {"neighbours": {"Ir": {"count": 5, "shortest_Å": 2.54, "mean_Å": 2.94}, "Ta": {"count": 10, "shortest_Å": 2.69, "mean_Å": 3.28}}, "charge_e": 1.36, "volume_Å³": 13.9, "moment_μB": 0.0, "atoms_near": "Ir 0.21 2.53 -0.14; Ta -1.31 -0.96 2.14; Ir 1.45 -2.15 -0.87; Ta 2.69 0.36 -0.60; Ir -0.96 -2.67 0.20; Ta -1.89 -1.00 -2.10; Ta -1.35 1.87 -2.20; Ir -0.22 1.80 2.64; Ta -2.34 2.10 1.00; Ta -3.26 -0.67 0.14; Ir 2.24 2.01 1.54; Ta 1.26 -2.67 1.87; Ta 1.41 -0.67 -3.16"}, "moving_most_across_the_top": "Ta, 3.0 Å from the guest", "at_the_end": {"neighbours": {"Ir": {"count": 6, "shortest_Å": 2.71, "mean_Å": 3.02}, "Ta": {"count": 10, "shortest_Å": 2.91, "mean_Å": 3.26}}, "charge_e": 1.52, "volume_Å³": 13.6, "moment_μB": 0.0}, "jump_Å": 2.6, "neighbours_left_behind": 6, "other_atoms_that_moved_over_1_Å": ["Ta 2.7", "Ir 1.3"], "band": [[0.0, 0.0], [0.3, 0.26], [0.6, 0.64], [0.9, 0.96], [1.2, 1.1], [1.5, 0.8], [1.9, 0.12], [2.4, -0.47], [2.5, -0.64], [2.5, -0.67], [2.6, -0.81]], "other_bands'_tops_eV": ["1.10", "1.19", "1.20", "1.20", "1.79 (unfinished)"], "moved_with_spin": false, "rise_in_the_cell's_pressure_from_start_to_top_GPa": 0.35}}, {"cell": 2, "solution_energy_eV": {"r²SCAN": 0.43, "PBEsol": 0.22, "RPBE": 0.34}, "barrier_eV": {"r²SCAN": 1.91, "PBEsol": 1.83, "RPBE": 1.83}, "top_over_the_element_eV": {"r²SCAN": 2.35, "PBEsol": 2.05, "RPBE": 2.17}, "end_over_start_eV": {"r²SCAN": 1.55, "PBEsol": 1.64, "RPBE": 1.51}, "log10_of_the_hop's_rate_per_s": {"100 °C": {"r²SCAN": -13.0, "PBEsol": -11.8, "RPBE": -11.8, "spread": 1.2}, "400 °C": {"r²SCAN": -1.2, "PBEsol": -0.5, "RPBE": -0.6, "spread": 0.7}}, "in_r²SCAN": {"start's_distance_from_the_void_Å": 0.4, "at_the_start": {"neighbours": {"Ir": {"count": 6, "shortest_Å": 2.59, "mean_Å": 2.88}, "Ta": {"count": 6, "shortest_Å": 2.7, "mean_Å": 2.96}}, "charge_e": 1.32, "volume_Å³": 13.0, "moment_μB": 0.0, "atoms_near": "Ir 1.17 2.31 0.03; Ir 2.49 -0.13 0.74; Ta -0.68 -0.25 -2.60; Ir -1.93 -1.99 -0.01; Ir -0.62 -1.27 2.43; Ta 0.91 -2.59 0.82; Ta -2.37 0.54 1.54; Ir -2.73 0.52 -1.00; Ta 2.28 0.62 -1.88; Ta 0.72 1.12 2.81; Ta -1.25 2.79 -0.76; Ir -0.43 -3.05 -1.84"}, "host_atoms_displaced_over_1_Å_at_the_start": {"Ir": 1}, "rise_in_the_cell's_pressure_on_insertion_GPa": 3.1, "estimated_change_at_a_relaxed_volume_eV": {"solution_energy": -0.17, "barrier": 0.02}, "at_the_top": {"neighbours": {"Ir": {"count": 7, "shortest_Å": 2.57, "mean_Å": 2.91}, "Ta": {"count": 6, "shortest_Å": 2.66, "mean_Å": 3.14}}, "charge_e": 1.44, "volume_Å³": 12.5, "moment_μB": 0.0}, "moving_most_across_the_top": "Ta, 2.7 Å from the guest", "at_the_end": {"neighbours": {"Ir": {"count": 5, "shortest_Å": 2.63, "mean_Å": 2.76}, "Ta": {"count": 7, "shortest_Å": 2.65, "mean_Å": 3.14}}, "charge_e": 1.48, "volume_Å³": 12.9, "moment_μB": 0.0}, "jump_Å": 2.42, "neighbours_left_behind": 6, "other_atoms_that_moved_over_1_Å": ["Ta 1.5"], "band": [[0.0, 0.0], [0.1, 0.1], [0.2, 0.22], [0.6, 0.37], [1.2, 1.04], [1.6, 1.57], [1.9, 1.96], [2.2, 1.95], [2.4, 1.86], [2.4, 1.75], [2.4, 1.6]], "other_bands'_tops_eV": ["2.30 (unfinished)", "2.82 (unfinished)", "3.60 (unfinished)", "4.55 (unfinished)"], "moved_with_spin": false, "rise_in_the_cell's_pressure_from_start_to_top_GPa": -0.2}}, {"cell": 2, "took_the_site_of_a_host_atom": "Ta", "solution_energy_eV": {"r²SCAN": 0.13, "PBEsol": -0.16, "RPBE": 0.02}, "barrier_eV": {"r²SCAN": 2.41, "PBEsol": 2.28, "RPBE": 2.32}, "top_over_the_element_eV": {"r²SCAN": 2.54, "PBEsol": 2.11, "RPBE": 2.34}, "end_over_start_eV": {"r²SCAN": 1.73, "PBEsol": 1.71, "RPBE": 1.68}, "log10_of_the_hop's_rate_per_s": {"100 °C": {"r²SCAN": -19.6, "PBEsol": -17.9, "RPBE": -18.4, "spread": 1.7}, "400 °C": {"r²SCAN": -4.9, "PBEsol": -3.9, "RPBE": -4.2, "spread": 1.0}}, "in_r²SCAN": {"start's_distance_from_the_void_Å": 2.0, "at_the_start": {"neighbours": {"Ir": {"count": 7, "shortest_Å": 2.55, "mean_Å": 2.94}, "Ta": {"count": 7, "shortest_Å": 2.94, "mean_Å": 3.24}}, "charge_e": 1.56, "volume_Å³": 12.9, "moment_μB": 0.0}, "host_atoms_displaced_over_1_Å_at_the_start": {"Ta": 2}, "rise_in_the_cell's_pressure_on_insertion_GPa": 2.85, "estimated_change_at_a_relaxed_volume_eV": {"solution_energy": -0.14, "barrier": -0.02}, "at_the_top": {"neighbours": {"Ir": {"count": 7, "shortest_Å": 2.62, "mean_Å": 2.91}, "Ta": {"count": 9, "shortest_Å": 2.9, "mean_Å": 3.31}}, "charge_e": 1.69, "volume_Å³": 12.4, "moment_μB": 0.0}, "moving_most_across_the_top": "Ir, 2.6 Å from the guest", "at_the_end": {"neighbours": {"Ir": {"count": 7, "shortest_Å": 2.79, "mean_Å": 3.06}, "Ta": {"count": 9, "shortest_Å": 3.0, "mean_Å": 3.23}}, "charge_e": 1.61, "volume_Å³": 13.6, "moment_μB": 0.0}, "jump_Å": 2.88, "neighbours_left_behind": 6, "other_atoms_that_moved_over_1_Å": ["Ir 2.6", "Ir 2.5", "Ta 2.4", "Ir 2.3", "Ir 1.7", "Ta 1.0"], "band": [[0.0, 0.0], [0.0, 0.03], [0.3, 0.32], [0.7, 0.99], [1.2, 1.4], [1.6, 1.88], [1.9, 2.17], [2.3, 2.32], [2.5, 2.49], [2.7, 2.22], [2.9, 1.68]], "other_bands'_tops_eV": ["5.90 (unfinished)"], "moved_with_spin": false, "rise_in_the_cell's_pressure_from_start_to_top_GPa": 0.18}}, {"cell": 3, "solution_energy_eV": {"PBEsol": -0.73, "RPBE": -0.47}, "barrier_eV": {"r²SCAN": 1.25, "PBEsol": 1.52, "RPBE": 1.23}, "top_over_the_element_eV": {"r²SCAN": 0.85, "PBEsol": 0.78, "RPBE": 0.76}, "end_over_start_eV": {"r²SCAN": 0.97, "PBEsol": 1.26, "RPBE": 1.01}, "log10_of_the_hop's_rate_per_s": {"100 °C": {"r²SCAN": -4.0, "PBEsol": -7.6, "RPBE": -3.7, "spread": 3.9}, "400 °C": {"r²SCAN": 3.8, "PBEsol": 1.8, "RPBE": 3.9, "spread": 2.1}}, "in_r²SCAN": {"start's_distance_from_the_void_Å": 1.5, "at_the_start": {"neighbours": {"Ir": {"count": 6, "shortest_Å": 2.62, "mean_Å": 2.91}, "Ta": {"count": 8, "shortest_Å": 2.76, "mean_Å": 3.15}}, "charge_e": 1.56, "volume_Å³": 12.9, "moment_μB": 0.0}, "host_atoms_displaced_over_1_Å_at_the_start": {"Ir": 2, "Ta": 1}, "rise_in_the_cell's_pressure_on_insertion_GPa": 2.42, "estimated_change_at_a_relaxed_volume_eV": {"solution_energy": -0.11, "barrier": -0.21}, "at_the_top": {"neighbours": {"Ir": {"count": 6, "shortest_Å": 2.65, "mean_Å": 3.12}, "Ta": {"count": 10, "shortest_Å": 2.84, "mean_Å": 3.33}}, "charge_e": 1.44, "volume_Å³": 14.5, "moment_μB": 0.0, "atoms_near": "Ir 0.15 -1.00 -2.45; Ta -2.10 -1.80 -0.65; Ir -1.19 2.24 -1.34; Ta 0.87 2.80 0.53; Ir 1.88 -2.10 0.98; Ta -0.89 1.03 2.73; Ta 2.76 0.52 1.39; Ir -2.64 -0.57 1.83; Ta 2.87 -0.81 -1.34; Ta -0.65 -2.21 2.47; Ir 1.12 -0.53 3.22; Ta -1.96 0.37 -2.90; Ir 2.80 1.84 -1.12"}, "moving_most_across_the_top": "Ir, 4.7 Å from the guest", "at_the_end": {"neighbours": {"Ir": {"count": 5, "shortest_Å": 2.84, "mean_Å": 3.11}, "Ta": {"count": 10, "shortest_Å": 2.8, "mean_Å": 3.29}}, "charge_e": 1.46, "volume_Å³": 14.7, "moment_μB": 0.0}, "jump_Å": 2.07, "neighbours_left_behind": 5, "other_atoms_that_moved_over_1_Å": ["Ir 2.3", "Ir 2.0", "Ta 1.8", "Ta 1.1"], "band": [[0.0, 0.0], [0.0, 0.11], [0.2, 0.27], [0.4, 0.34], [0.7, 0.47], [1.0, 0.75], [1.4, 0.95], [1.6, 0.91], [1.7, 0.91], [1.9], [2.1, 0.84]], "moved_with_spin": false, "rise_in_the_cell's_pressure_from_start_to_top_GPa": 1.65}}, {"cell": 3, "solution_energy_eV": {"r²SCAN": -0.23, "PBEsol": -0.38, "RPBE": -0.19}, "barrier_eV": {"r²SCAN": 0.74, "PBEsol": 0.44, "RPBE": 0.58}, "top_over_the_element_eV": {"r²SCAN": 0.51, "PBEsol": 0.06, "RPBE": 0.39}, "end_over_start_eV": {"r²SCAN": -0.39, "PBEsol": -0.91, "RPBE": -0.52}, "log10_of_the_hop's_rate_per_s": {"100 °C": {"r²SCAN": 2.9, "PBEsol": 6.9, "RPBE": 5.1, "spread": 4.0}, "400 °C": {"r²SCAN": 7.6, "PBEsol": 9.8, "RPBE": 8.8, "spread": 2.2}}, "in_r²SCAN": {"start's_distance_from_the_void_Å": 1.6, "at_the_start": {"neighbours": {"Ir": {"count": 7, "shortest_Å": 2.57, "mean_Å": 2.87}, "Ta": {"count": 9, "shortest_Å": 2.9, "mean_Å": 3.35}}, "charge_e": 1.69, "volume_Å³": 12.5, "moment_μB": 0.0}, "host_atoms_displaced_over_1_Å_at_the_start": {"Ir": 3, "Ta": 2}, "rise_in_the_cell's_pressure_on_insertion_GPa": 2.91, "estimated_change_at_a_relaxed_volume_eV": {"solution_energy": -0.16, "barrier": 0.06}, "at_the_top": {"neighbours": {"Ir": {"count": 7, "shortest_Å": 2.61, "mean_Å": 2.91}, "Ta": {"count": 6, "shortest_Å": 2.75, "mean_Å": 3.1}}, "charge_e": 1.47, "volume_Å³": 12.8, "moment_μB": 0.0, "atoms_near": "Ir -1.82 -1.85 -0.34; Ir -2.07 1.06 1.32; Ir 1.58 -0.57 -2.09; Ta 0.14 2.74 0.08; Ta 2.27 -0.29 1.73; Ir 0.31 -2.33 1.69; Ir 2.64 1.34 -0.34; Ta 0.88 -2.74 -0.86; Ir -0.22 1.58 -2.60; Ta -2.43 1.44 -1.19; Ta -0.43 0.14 3.36; Ir 1.72 2.19 2.13; Ta -0.62 -0.82 -3.37"}, "moving_most_across_the_top": "Ta, 4.2 Å from the guest", "at_the_end": {"neighbours": {"Ir": {"count": 6, "shortest_Å": 2.58, "mean_Å": 2.95}, "Ta": {"count": 10, "shortest_Å": 2.86, "mean_Å": 3.32}}, "charge_e": 1.56, "volume_Å³": 13.1, "moment_μB": 0.0}, "jump_Å": 2.91, "neighbours_left_behind": 8, "other_atoms_that_moved_over_1_Å": ["Ir 2.1", "Ta 1.7", "Ta 1.4", "Ir 1.3", "Ir 1.3", "Ir 1.2", "Ta 1.2", "Ir 1.1", "Ir 1.1", "Ta 1.1"], "band": [[0.0, 0.0], [0.4, 0.45], [0.5, 0.6], [0.7, 0.45], [0.9, 0.45], [1.5, 0.72], [1.6, 0.46], [2.0, 0.35], [2.4, 0.39], [2.7, 0.14], [2.9, -0.37]], "other_bands'_tops_eV": ["0.92"], "moved_with_spin": false, "rise_in_the_cell's_pressure_from_start_to_top_GPa": -0.61}}], "run_times": ["a search for paths on the learned potential PET-MAD-S 1.6 (101 atoms): 3,466 s on 16 vCPUs (AMD EPYC).", "r²SCAN relaxations and elastic bands in our DFT code, for a guest in a void, 10 runs (101 atoms): 60 to 169 s each on one H100.", "searches for saddles and their ends with a learned potential, and not DFT, 6 runs (101 atoms): 6 to 50 s each on one shared H100.", "searches for lower electronic states, and single points in r²SCAN, PBEsol and RPBE, in our DFT code, 7 runs (100 to 101 atoms): 60 to 201 s each on one H100.", "r²SCAN relaxation of an element's crystal in our DFT code (2 atoms): 25 s on 8 vCPUs (AMD EPYC).", "PBEsol relaxation of an element's crystal in our DFT code (2 atoms): 16 s on 8 vCPUs (AMD EPYC).", "RPBE relaxation of an element's crystal in our DFT code (2 atoms): 18 s on 8 vCPUs (AMD EPYC).", "searches for lower electronic states, and single points in r²SCAN, PBEsol and RPBE, in our DFT code, 2 runs (100 atoms): 58 to 59 s each on one H200."]}